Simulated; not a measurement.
{"reaction": "CoI → Co + I", "what": "Loss of I from cobalt monoiodide as a radical, in the gas", "about": "Each species is calculated as one uncharged molecule in vacuum, in its lowest form found, whatever its form in a real solid, liquid or vapour. Molecules are chosen to fill series, and some have never been made.", "series": ["Loss of I from MI as a radical, in the gas", "Loss of X from CoX as a radical, in the gas", "Loss of I from CoIₙ as a radical, in the gas"], "method": {"program": "The DFT code, in Gaussian basis sets, with all electrons and scalar relativity (X2C).", "structures": "Shapes, conformers and spins were searched with the learned potential OrbMol-v2. The lowest few of each spin were then relaxed in PBE0-D3(BJ), which also gave the harmonic vibrations. That used x2c-TZVPPall on C and H, and the energies' basis on other atoms.", "energies": "Single points on those structures, each with a search for lower electronic states, in x2c-TZVPPall (quadruple zeta from K on) with added diffuse functions, and with no counterpoise correction. Open shells are unrestricted, and so is a singlet where that lowers it. Each species has the spin that is lowest in ωB97M-V, which is the main method. ωB97M(2) is a double hybrid. Its second-order term can fail badly for a partly filled d shell, above all in the first row.", "CCSD(T)": "On restricted Hartree–Fock orbitals, in x2c-TZVPPall, plus MP2's change on going to x2c-QZVPPall with added diffuse functions. Hf to Hg instead have cc-pwCVTZ-PP and cc-pwCVQZ-PP, with core potentials. The valence is correlated, with any shells just under it, and the rest is frozen. It isn't extrapolated to a complete basis.", "thermal_terms": "An ideal gas at 1 bar, of rigid rotors with PBE0-D3(BJ)'s unscaled harmonic vibrations. The entropy of modes under about 100 cm⁻¹ is damped by Grimme's formula. Only one conformer counts, so entropies and free energies of floppy molecules are rough. All the methods share these terms, and the spin–orbit shift.", "charges_and_bond_orders": "Intrinsic charges and spin populations come from the DFT code's own form of intrinsic atomic orbitals, and bond orders are Wiberg–Mayer indices in similar orbitals.", "spin_orbit_coupling": "Only degenerate radicals' first-order lowering is counted, from their PBE0 orbitals, or for a free atom from the DFT code's built-in PBE atom."}, "check_against_measurements": "On 30 measured transition metals' bond enthalpies (nearly all to F, Cl or methyl, and none of them to Zr or Hf), ωB97M-V is off by a mean of 18 kJ/mol (4.8%), and passes the marks that were set beforehand. Its changes between like molecules are 23% off, and 47 of the 49 clear ones have the right sign. The other methods' mean errors are PBE0-D3(BJ) 3.7%, r²SCAN-D4 6.2%, ωB97M(2) 5.3%, CCSD(T) 3.8% on 25. CCSD(T)'s leaves out 1 case with a free Cu atom or opposed spins, withheld by a rule made after this check showed that such values can be far off.", "check_of_the_search": "Of 139 random reactions that were searched again, with 2.5 times the effort and other random starts, 0 of 263 species and 2 of 32 saddles came out over 4 kJ/mol lower. The largest fall in a barrier was 41 kJ/mol (13%). The reaction enthalpies moved by a mean of 0.1 kJ/mol (0.04%). That leaves out 1 whose repeat hadn't ended.", "doubts": ["CoI has a degenerate ground state, whose spin–orbit lowering (about 9 kJ/mol to first order) is treated only roughly, and may be missed in part or wholly. Every method shares that error.", "Co has a degenerate ground state, whose spin–orbit lowering (about 10 kJ/mol to first order) is treated only roughly, and may be missed in part or wholly. Every method shares that error.", "Some of these results are doubtful; see the notes after them."], "products_less_reactants": {"enthalpy_at_298_K_kJ_per_mol": {"ωB97M-V": 231.9, "PBE0-D3(BJ)": 248.7, "r²SCAN-D4": 269.3, "ωB97M(2)": 258.1, "CCSD(T)": 213.8}, "agreement": "The 5 values agree on its sign. They span 55 kJ/mol, or 24% of ωB97M-V's.", "its_parts_kJ_per_mol": {"ωB97M-V electronic energy": 263.0, "spin–orbit shift": -31.9, "PBE0-D3(BJ) zero-point energy": -1.6, "heating to 298 K": 2.4}, "PBE0-D3(BJ)_entropy_at_298_K_J_per_mol_K": 98, "ωB97M-V_Gibbs_energy_at_1_bar_kJ_per_mol": {"298 K": 203, "500 K": 183, "700 K": 162}, "D3(BJ)_dispersion's_part_of_PBE0's_value_kJ_per_mol": 3.8}, "the_broken_bond_in_PBE0-D3(BJ)": {"ligand": "I", "distances_Å": {"Co–I": 2.386}, "bond_order": 0.86, "relaxed_force_constant_N_per_m": 164, "ligand's_intrinsic_charge_e": -0.48, "ligand's_Bader_charge_e": -0.45, "electronic_energy_to_part_the_unrelaxed_fragments_kJ_per_mol": 277, "their_relaxation_afterwards_kJ_per_mol": {"the rest": 0, "the ligand": 0}}, "ceilings_on_the_rate": {"method": "A rough ceiling, as no path was searched: the equilibrium constant, times the rate at which the two products would rejoin if every collision of hard spheres 5 Å across did so, and at most kT/h. A barrier to rejoining, a change of spin or the need to line up makes the real rate lower, perhaps by powers of ten. It's the forward rate alone, in the high-pressure limit, so a small molecule at a reactor's pressure can be far slower, and a surface far faster. The rates aren't checked against measurements, and an error of 10 kJ/mol changes one 8-fold at 300 °C. The methods share their entropies, whose error can be tenfold too, and isn't in the spread.", "200 °C": {"log10_of_the_rate_per_s": {"ωB97M-V": -10.7, "PBE0-D3(BJ)": -12.5, "r²SCAN-D4": -14.8, "ωB97M(2)": -13.6, "CCSD(T)": -8.7}, "spread_across_methods_in_powers_of_ten": 6.1, "in_ωB97M-V": {"set_by": "the products' parting", "ΔH_kJ_per_mol": 233, "log10_of_the_prefactor_of_exp(−ΔH/RT)_per_s": 15.0}}, "300 °C": {"log10_of_the_rate_per_s": {"ωB97M-V": -6.2, "PBE0-D3(BJ)": -7.7, "r²SCAN-D4": -9.6, "ωB97M(2)": -8.6, "CCSD(T)": -4.6}, "spread_across_methods_in_powers_of_ten": 5.1, "in_ωB97M-V": {"set_by": "the products' parting", "ΔH_kJ_per_mol": 233, "log10_of_the_prefactor_of_exp(−ΔH/RT)_per_s": 15.0}}, "400 °C": {"log10_of_the_rate_per_s": {"ωB97M-V": -3.1, "PBE0-D3(BJ)": -4.4, "r²SCAN-D4": -6.0, "ωB97M(2)": -5.1, "CCSD(T)": -1.7}, "spread_across_methods_in_powers_of_ten": 4.3, "in_ωB97M-V": {"set_by": "the products' parting", "ΔH_kJ_per_mol": 233, "log10_of_the_prefactor_of_exp(−ΔH/RT)_per_s": 15.0}}}, "species": [{"species": "CoI", "name": "cobalt monoiodide", "formula": "CoI", "spin": "triplet", "⟨S²⟩_in_ωB97M-V": 2.039, "spins_tried": ["singlet", "triplet", "quintet"], "electronic_energies_of_other_low_spins_over_this_one_kJ_per_mol": {"broken-symmetry singlet (a mixture of spins, with ⟨S²⟩ = 1.00 in ωB97M-V)": {"ωB97M-V": 75.6, "PBE0-D3(BJ)": 73.9, "r²SCAN-D4": 90.8, "ωB97M(2)": 69.9}}, "starts_relaxed": {"by the learned potential": 22, "by DFT, until clearly higher": 3}, "in_PBE0-D3(BJ)": {"bonds_to_the_centre": [{"ligand": "I", "count": 1, "distances_Å": {"Co–I": 2.386}, "bond_order": 0.86, "relaxed_force_constant_N_per_m": 164, "ligand's_intrinsic_charge_e": -0.48}], "centre's_charge_e": {"intrinsic": 0.48, "Bader": 0.45}, "centre's_intrinsic_spin_population": 1.98, "dipole_moment_D": 4.54, "highest_filled_level_eV": -6.22, "orbital_gap_eV": 3.23, "zero_point_energy_kJ_per_mol": 1.6, "entropy_at_298_K_J_per_mol_K": 262, "strongest_harmonic_infrared_bands_[cm⁻¹,km/mol]": [[263, 10]], "atoms_Å": "Co 0.000 0.000 0.000; I -1.517 -1.823 -0.257"}}, {"species": "Co", "name": "cobalt atom", "formula": "Co", "spin": "quartet", "⟨S²⟩_in_ωB97M-V": 3.755, "spins_tried": ["doublet", "quartet"], "electronic_energies_of_other_low_spins_over_this_one_kJ_per_mol": {"broken-symmetry doublet (a mixture of spins, with ⟨S²⟩ = 1.76 in ωB97M-V)": {"ωB97M-V": 61.5, "PBE0-D3(BJ)": 53.2, "r²SCAN-D4": 45.7, "ωB97M(2)": 50.2}}, "in_PBE0-D3(BJ)": {"centre's_intrinsic_spin_population": 3.0, "dipole_moment_D": 0.0, "highest_filled_level_eV": -5.8, "orbital_gap_eV": 3.13, "zero_point_energy_kJ_per_mol": 0.0, "entropy_at_298_K_J_per_mol_K": 180, "atoms_Å": "Co 0.000 0.000 0.000"}}, {"species": "I", "name": "iodine atom", "formula": "I", "smiles": "[I]", "spin": "doublet", "⟨S²⟩_in_ωB97M-V": 0.753}], "notes_on_the_results": {"doubts": ["CCSD(T) is unsure for CoI, whose T1 diagnostic is 0.042."]}, "run_times": ["search over shapes, conformers and spins, with the learned potential OrbMol-v2 (2 atoms): 12 s on 4 vCPUs (AMD EPYC).", "PBE0-D3(BJ) relaxations and vibrations, in the DFT code, 3 runs (1 to 2 atoms): 6 to 417 s each on 4 vCPUs (AMD EPYC).", "single points in four functionals, with PBE0's charges and bond orders, in the DFT code, 5 runs (1 to 2 atoms): 7 to 342 s each on 4 vCPUs (AMD EPYC).", "PBE0 single points without and with spin–orbit coupling, in the DFT code, 3 runs (1 to 2 atoms): 4 to 46 s each on 4 vCPUs (AMD EPYC).", "CCSD(T) in a triple-zeta basis, and MP2 in a quadruple-zeta one, in the DFT code, 3 runs (1 to 2 atoms): 5 to 190 s each on 4 vCPUs (AMD EPYC).", "PBE0-D3(BJ) single points of the two unrelaxed fragments, in the DFT code (1 atoms): 10 s on 4 vCPUs (AMD EPYC)."]}